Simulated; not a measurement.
{"subject": "A step of wet etching: the Si–N bond of SiF₃–N(SiH₃)₂, attacked in water by water, with 6 further water molecules", "context": "The cluster is a free molecule that stands for one site of silicon nitride, with no lattice to hold it. The etchant is met in rinses and every aqueous bath. Clusters and etchants are crossed systematically, so this needn't be a workable etch, and one step's rate isn't a film's etch rate.", "cluster_smiles": "F[Si:1](F)(F)[N:2]([SiH3])[SiH3]", "etchant_smiles": "[OH2:3]", "numbered_atoms": "1 is the centre, 2 leaves it, and 3 or an atom like it attacks. Protons on N, O, S and halogens are free to move, so the names are of the starting forms.", "total_charge": 0, "method": {"search": "A learned potential (OrbMol-v2), with a correction for the solvent that we fitted to DFT, searched at random for the complexes, intermediates and saddles, with protons passing directly or by way of the other molecules. It kept only paths on which the named etchant breaks the named bond, though a water may bind the centre too, and which leave the cluster's other bonds whole. So an attack by another of the molecules, on another bond or on a capping group may be faster. Most of that search ran on a quicker network that we taught to copy the potential, which then refined the lowest. All structures are closed shells, so no path by way of radicals, or of the solid's own electrons and holes, was searched.", "structures_and_vibrations": "B3LYP-D4 in PySCF, in a C-PCM continuum of water with SMD's radii (but at least 2 Å for metals), then converged the lowest candidates, followed each saddle downhill to both its ends by relaxations in short steps, and gave the vibrations, by differences of its forces. Its basis is def2-SVP on H to F, and def2-TZVP on heavier atoms without the main groups' f functions, with diffuse functions on N, chalcogens and halogens. Every structure, vibration and energy here is from DFT or beyond. ", "energies": "Final energies are single points by PySCF, in the def2-TZVPD basis with density fitting, in SMD's continuum of water at 25 °C, with SMD18's radii for Br and I and at least 2 Å for each metal. Elements past Kr have def2's scalar-relativistic core potentials, and there is no other relativity, no spin–orbit coupling and no counterpoise correction. The second continuum is C-PCM, with 1.2 times the van der Waals radii (1.32 Å for H, and at least 2.4 Å for metals) and no surface tensions. The values in a vacuum are on the same structures. There most ions with two or more negative charges don't bind their last electrons, which only the basis holds in. CCSD(T) is a composite estimate of its basis limit in a vacuum, with ωB97M-V's solvation energy added: Hartree–Fock in quadruple zeta, MP2's correlation extrapolated from triple and quadruple zeta (both by PySCF), and Psi4's DLPNO-CCSD(T) less its local MP2 in triple zeta, with its normal cut-offs, but for a tight one on pairs and looser ones on triples. The bases are jun-cc-pV(n+d)Z for H, B to F and Al to Cl, cc-pwCVnZ for the d block, and aug-cc-pwCVnZ less its highest diffuse shell for the heavier p block, with core potentials from Cu on. The d block's outer cores and the heavier p block's d shells are correlated, and other cores are frozen. On 14 small reactions of ours, the local approximation was 0.014 eV (0.6% of their mean size) from canonical CCSD(T) on average, and at most 0.04 eV (3%), and bound every complex a little too weakly.", "charges_and_bond_orders": "Charges, Wiberg's bond orders (both in intrinsic atomic orbitals) and frontier levels are ωB97M-V's in SMD. Atoms are numbered by their lines in that point's own structure, and angles are in degrees.", "free_energies": "A free energy adds to each method's energy the zero-point and thermal terms of a rigid rotor and harmonic oscillator, with Grimme's free-rotor entropy for soft modes, at 1 mol/L. Each state is the lowest arrangement that was found for it, with no symmetry number or entropy of conformers, so values are for one bond. Changes of conformer and of hydrogen bonds, the moves of protons away from an intermediate's centre or within the reactants' and products' complexes, and a metal's uptake of water are all taken to be fast.", "barriers_and_rates": "The barrier is the largest rise in free energy along the path, from the separate reactants, their complex, or any intermediate that is reached before that rise's top. B3LYP-D4, with estimated thermal terms, judges which minima off the path are so reached. But where such a minimum seemed deep enough to raise the barrier, and its way in lay within about 30 kJ/mol of that top, ωB97M-V at 25 °C settles it for all methods. Every method's barrier is along the path that is lowest by ωB97M-V, which needn't be its own lowest. Rates are Eyring's, with no tunnelling or recrossing. The continuum is that of pure water at 25 °C at every temperature, which is a rough stand-in for a hot or concentrated bath, and its own entropy is counted in the energy. Bringing molecules together costs a gas's entropy here, so a barrier from the separate reactants probably grows too fast with temperature, by roughly 15 kJ/mol in 100 K, and these rates give no reliable activation energy."}, "known_errors": "These calculations missed their check against measurements, in every method. On 31 measured rates of molecules in water, ωB97M-V's barriers are 13 kJ/mol (17%) off on average, which is over a hundredfold in rate. It orders 49 of 53 clearly different pairs of molecules' rates rightly, but its differences are about as far off as the measured ones are large. Against 19 etch rates of Si, Ge and their compounds, each taken as one site's barrier, it's 27 kJ/mol (30%) off, and orders only 16 of 21 clear pairs rightly, so it doesn't predict selectivities. Its 22 activation energies are 30 kJ/mol (51%) too low on average. No molecule tested an oxidation, fluoride's attack on Si, or any bond of Si or Ge but Si–O, and nothing tested HfO₂, ZrO₂, a low-k film or any III–V compound but AlN. For Si–N bonds, ωB97M-V's barriers are 38 kJ/mol (40%) too low on average against six etch rates of silicon nitride, and they wrongly make it faster than silica in dilute HF. In our own tests, three new searches in place of the one, with an earlier and less thorough way of following them up, moved 102 barriers by 4 kJ/mol (6%) on average, 13 of them by over 10, and by at most 26. Converging and vibrating the structures again in a triple-zeta basis on every atom moved 21 smaller cases' barriers by 1.2 kJ/mol (1.4%) on average, and by at most 4. The forces leave out the grid's response. Adding it, on a finer grid, moved 34 structures' free energies by 0.3 kJ/mol on average (0.4% of a typical barrier), and by at most 3.", "separate_reactants": {"about": "The zero of every level is the cluster alone at 1 mol/L, and the etchant together with its waters at 7.9 mol/L, which is pure water's 55.3 shared among such clusters, each in the continuum.", "cluster": {"centre": "Si2", "centre's_charge": 2.08, "centre's_neighbours": [{"atoms": "Si2–N5", "group": "N(Si)(Si), which leaves", "length_ang": 1.675, "bond_order": 0.83, "charge": -1.36, "hydrogen_bonds_accepted": 0}, {"atoms": "Si2–F1", "group": "F", "length_ang": 1.591, "bond_order": 0.66, "charge": -0.56, "hydrogen_bonds_accepted": 0, "angle_from_the_leaving_atom": 114}, {"atoms": "Si2–F3", "group": "F", "length_ang": 1.592, "bond_order": 0.65, "charge": -0.56, "hydrogen_bonds_accepted": 0, "angle_from_the_leaving_atom": 110}, {"atoms": "Si2–F4", "group": "F", "length_ang": 1.592, "bond_order": 0.66, "charge": -0.56, "hydrogen_bonds_accepted": 0, "angle_from_the_leaving_atom": 114}], "highest_filled_eV": -10.519, "lowest_empty_eV": 0.73}, "etchant_with_its_waters": {"molecules": "7 H₂O", "highest_filled_eV": -11.264}}, "mechanism": "associative: the centre takes a new group, and the bond breaks afterwards", "lowest_path_found": [{"point": "the reactants' complex", "molecules": "Si₃H₆NF₃ + 7 H₂O", "free_energy_at_25_C_kJ_per_mol": {"ωB97M-V": 25.1, "PBE0-D3(BJ)": 26.2, "r²SCAN-D4": 24.3, "LC-ωPBE-D3(BJ)": 24.5, "ωB97M-V in C-PCM": 30.2}, "energy_without_thermal_terms_by_ωB97M-V_kJ_per_mol": -24.1, "centre": "Si2", "centre's_charge": 2.05, "centre's_neighbours": [{"atoms": "Si2–N5", "group": "N(Si)(Si), which leaves", "length_ang": 1.678, "bond_order": 0.83, "charge": -1.35, "hydrogen_bonds_accepted": 0}, {"atoms": "Si2–F1", "group": "F", "length_ang": 1.6, "bond_order": 0.64, "charge": -0.57, "hydrogen_bonds_accepted": 0, "angle_from_the_leaving_atom": 110}, {"atoms": "Si2–F3", "group": "F", "length_ang": 1.59, "bond_order": 0.65, "charge": -0.56, "hydrogen_bonds_accepted": 0, "angle_from_the_leaving_atom": 116}, {"atoms": "Si2–F4", "group": "F", "length_ang": 1.588, "bond_order": 0.66, "charge": -0.56, "hydrogen_bonds_accepted": 0, "angle_from_the_leaving_atom": 114}], "imaginary_modes_counted_as_real_per_cm": ["43i"]}, {"point": "saddle 1", "what": "Between the two ends of its descents, Si2–O9 forms.", "unstable_mode_per_cm": "14i", "that_mode_mostly_changes": ["Si2–O9"], "free_energy_at_25_C_kJ_per_mol": {"ωB97M-V": 33.4, "PBE0-D3(BJ)": 38.6, "r²SCAN-D4": 34.7, "LC-ωPBE-D3(BJ)": 36.9, "ωB97M-V in C-PCM": 36.3}, "energy_without_thermal_terms_by_ωB97M-V_kJ_per_mol": -22.8, "centre": "Si2", "centre's_charge": 2.03, "centre's_neighbours": [{"atoms": "Si2–N5", "group": "N(Si)(Si), which leaves", "length_ang": 1.686, "bond_order": 0.82, "charge": -1.35, "hydrogen_bonds_accepted": 0}, {"atoms": "Si2–F1", "group": "F", "length_ang": 1.617, "bond_order": 0.61, "charge": -0.58, "hydrogen_bonds_accepted": 0, "angle_from_the_leaving_atom": 105}, {"atoms": "Si2–F3", "group": "F", "length_ang": 1.593, "bond_order": 0.65, "charge": -0.56, "hydrogen_bonds_accepted": 0, "angle_from_the_leaving_atom": 117}, {"atoms": "Si2–F4", "group": "F", "length_ang": 1.596, "bond_order": 0.65, "charge": -0.57, "hydrogen_bonds_accepted": 0, "angle_from_the_leaving_atom": 119}, {"atoms": "Si2–O9", "group": "OH₂", "length_ang": 2.55, "bond_order": 0.12, "charge": -0.73, "hydrogen_bonds_accepted": 1, "angle_from_the_leaving_atom": 84}]}, {"point": "intermediate 1", "what": "an adduct", "molecules": "Si₃H₈NOF₃ + 6 H₂O", "free_energy_at_25_C_kJ_per_mol": {"ωB97M-V": -0.5, "PBE0-D3(BJ)": -3.2, "r²SCAN-D4": -8.2, "LC-ωPBE-D3(BJ)": -6.6, "ωB97M-V in C-PCM": 9.8}, "energy_without_thermal_terms_by_ωB97M-V_kJ_per_mol": -59.6, "centre": "Si2", "centre's_charge": 1.97, "centre's_neighbours": [{"atoms": "Si2–N5", "group": "N(Si)(Si), which leaves", "length_ang": 1.739, "bond_order": 0.73, "charge": -1.33, "hydrogen_bonds_accepted": 0}, {"atoms": "Si2–F1", "group": "F", "length_ang": 1.639, "bond_order": 0.6, "charge": -0.6, "hydrogen_bonds_accepted": 0, "angle_from_the_leaving_atom": 120}, {"atoms": "Si2–F3", "group": "F", "length_ang": 1.7, "bond_order": 0.49, "charge": -0.63, "hydrogen_bonds_accepted": 0, "angle_from_the_leaving_atom": 92}, {"atoms": "Si2–F4", "group": "F", "length_ang": 1.696, "bond_order": 0.5, "charge": -0.63, "hydrogen_bonds_accepted": 0, "angle_from_the_leaving_atom": 93}, {"atoms": "Si2–O10", "group": "OH₂", "length_ang": 1.715, "bond_order": 0.59, "charge": -0.75, "hydrogen_bonds_accepted": 0, "angle_from_the_leaving_atom": 123}]}, {"point": "saddle 2", "what": "Between the two ends of its descents, H26 moves from O10 to O9.", "unstable_mode_per_cm": "199i", "that_mode_mostly_changes": ["O9–H26", "O10–H26"], "free_energy_at_25_C_kJ_per_mol": {"ωB97M-V": 3.4, "PBE0-D3(BJ)": -0.6, "r²SCAN-D4": -5.8, "LC-ωPBE-D3(BJ)": 0.4, "ωB97M-V in C-PCM": 14.0}, "energy_without_thermal_terms_by_ωB97M-V_kJ_per_mol": -61.1, "centre": "Si2", "centre's_charge": 1.97, "centre's_neighbours": [{"atoms": "Si2–N5", "group": "N(Si)(Si), which leaves", "length_ang": 1.739, "bond_order": 0.73, "charge": -1.33, "hydrogen_bonds_accepted": 0}, {"atoms": "Si2–F1", "group": "F", "length_ang": 1.638, "bond_order": 0.6, "charge": -0.6, "hydrogen_bonds_accepted": 0, "angle_from_the_leaving_atom": 120}, {"atoms": "Si2–F3", "group": "F", "length_ang": 1.699, "bond_order": 0.49, "charge": -0.63, "hydrogen_bonds_accepted": 0, "angle_from_the_leaving_atom": 93}, {"atoms": "Si2–F4", "group": "F", "length_ang": 1.7, "bond_order": 0.49, "charge": -0.63, "hydrogen_bonds_accepted": 0, "angle_from_the_leaving_atom": 92}, {"atoms": "Si2–O10", "group": "OH₂", "length_ang": 1.712, "bond_order": 0.59, "charge": -0.75, "hydrogen_bonds_accepted": 0, "angle_from_the_leaving_atom": 124}], "other_changing_bonds": [{"atoms": "O9–H26", "length_ang": 1.304, "bond_order": 0.34}, {"atoms": "O10–H26", "length_ang": 1.127, "bond_order": 0.49}]}, {"point": "intermediate 2", "what": "an adduct", "molecules": "Si₃H₇NOF₃⁻ + H₃O⁺ + 5 H₂O", "free_energy_at_25_C_kJ_per_mol": {"ωB97M-V": 0.0, "PBE0-D3(BJ)": -1.4, "r²SCAN-D4": -8.8, "LC-ωPBE-D3(BJ)": -1.3, "ωB97M-V in C-PCM": 11.8}, "energy_without_thermal_terms_by_ωB97M-V_kJ_per_mol": -67.7, "centre": "Si2", "centre's_charge": 1.94, "centre's_neighbours": [{"atoms": "Si2–N5", "group": "N(Si)(Si), which leaves", "length_ang": 1.743, "bond_order": 0.72, "charge": -1.33, "hydrogen_bonds_accepted": 0}, {"atoms": "Si2–F1", "group": "F", "length_ang": 1.657, "bond_order": 0.57, "charge": -0.58, "hydrogen_bonds_accepted": 1, "angle_from_the_leaving_atom": 119}, {"atoms": "Si2–F3", "group": "F", "length_ang": 1.747, "bond_order": 0.45, "charge": -0.6, "hydrogen_bonds_accepted": 1, "angle_from_the_leaving_atom": 91}, {"atoms": "Si2–F4", "group": "F", "length_ang": 1.703, "bond_order": 0.49, "charge": -0.63, "hydrogen_bonds_accepted": 0, "angle_from_the_leaving_atom": 92}, {"atoms": "Si2–O12", "group": "OH", "length_ang": 1.666, "bond_order": 0.71, "charge": -0.89, "hydrogen_bonds_accepted": 1, "angle_from_the_leaving_atom": 124}]}, {"point": "saddle 3", "what": "Between the two ends of its descents, H21 moves from O8 to N5.", "unstable_mode_per_cm": "931i", "that_mode_mostly_changes": ["O8–H21", "N5–H21"], "free_energy_at_25_C_kJ_per_mol": {"ωB97M-V": 21.2, "PBE0-D3(BJ)": 17.1, "r²SCAN-D4": 9.8, "LC-ωPBE-D3(BJ)": 13.4, "ωB97M-V in C-PCM": 27.9}, "energy_without_thermal_terms_by_ωB97M-V_kJ_per_mol": -32.3, "centre": "Si2", "centre's_charge": 1.96, "centre's_neighbours": [{"atoms": "Si2–N5", "group": "NH(Si)(Si), which leaves", "length_ang": 1.823, "bond_order": 0.58, "charge": -1.21, "hydrogen_bonds_accepted": 0}, {"atoms": "Si2–F1", "group": "F", "length_ang": 1.635, "bond_order": 0.61, "charge": -0.59, "hydrogen_bonds_accepted": 0, "angle_from_the_leaving_atom": 119}, {"atoms": "Si2–F3", "group": "F", "length_ang": 1.726, "bond_order": 0.47, "charge": -0.61, "hydrogen_bonds_accepted": 1, "angle_from_the_leaving_atom": 88}, {"atoms": "Si2–F4", "group": "F", "length_ang": 1.692, "bond_order": 0.5, "charge": -0.62, "hydrogen_bonds_accepted": 0, "angle_from_the_leaving_atom": 90}, {"atoms": "Si2–O14", "group": "OH", "length_ang": 1.647, "bond_order": 0.75, "charge": -0.88, "hydrogen_bonds_accepted": 1, "angle_from_the_leaving_atom": 120}], "other_changing_bonds": [{"atoms": "N5–H21", "length_ang": 1.25, "bond_order": 0.46}, {"atoms": "O8–H21", "length_ang": 1.279, "bond_order": 0.36}]}, {"point": "intermediate 3", "what": "an adduct", "molecules": "Si₃H₈NOF₃ + 6 H₂O", "free_energy_at_25_C_kJ_per_mol": {"ωB97M-V": 6.4, "PBE0-D3(BJ)": 8.5, "r²SCAN-D4": 3.0, "LC-ωPBE-D3(BJ)": 4.1, "ωB97M-V in C-PCM": 11.7}, "energy_without_thermal_terms_by_ωB97M-V_kJ_per_mol": -57.2, "centre": "Si2", "centre's_charge": 1.99, "centre's_neighbours": [{"atoms": "Si2–N5", "group": "NH(Si)(Si), which leaves", "length_ang": 1.989, "bond_order": 0.43, "charge": -1.11, "hydrogen_bonds_accepted": 0}, {"atoms": "Si2–F1", "group": "F", "length_ang": 1.669, "bond_order": 0.56, "charge": -0.62, "hydrogen_bonds_accepted": 0, "angle_from_the_leaving_atom": 175}, {"atoms": "Si2–F3", "group": "F", "length_ang": 1.641, "bond_order": 0.57, "charge": -0.57, "hydrogen_bonds_accepted": 1, "angle_from_the_leaving_atom": 86}, {"atoms": "Si2–F4", "group": "F", "length_ang": 1.634, "bond_order": 0.59, "charge": -0.59, "hydrogen_bonds_accepted": 0, "angle_from_the_leaving_atom": 86}, {"atoms": "Si2–O13", "group": "OH", "length_ang": 1.633, "bond_order": 0.77, "charge": -0.91, "hydrogen_bonds_accepted": 1, "angle_from_the_leaving_atom": 89}]}, {"point": "saddle 4", "what": "Between the two ends of its descents, Si2–N5 breaks.", "unstable_mode_per_cm": "159i", "that_mode_mostly_changes": ["Si2–N5"], "free_energy_at_25_C_kJ_per_mol": {"ωB97M-V": 10.9, "PBE0-D3(BJ)": 13.4, "r²SCAN-D4": 5.8, "LC-ωPBE-D3(BJ)": 12.4, "ωB97M-V in C-PCM": 14.4}, "energy_without_thermal_terms_by_ωB97M-V_kJ_per_mol": -48.7, "centre": "Si2", "centre's_charge": 2.03, "centre's_neighbours": [{"atoms": "Si2–N5", "group": "NH(Si)(Si), which leaves", "length_ang": 2.361, "bond_order": 0.25, "charge": -1.14, "hydrogen_bonds_accepted": 0}, {"atoms": "Si2–F1", "group": "F", "length_ang": 1.608, "bond_order": 0.62, "charge": -0.57, "hydrogen_bonds_accepted": 0, "angle_from_the_leaving_atom": 81}, {"atoms": "Si2–F3", "group": "F", "length_ang": 1.615, "bond_order": 0.61, "charge": -0.56, "hydrogen_bonds_accepted": 1, "angle_from_the_leaving_atom": 81}, {"atoms": "Si2–F4", "group": "F", "length_ang": 1.633, "bond_order": 0.59, "charge": -0.6, "hydrogen_bonds_accepted": 0, "angle_from_the_leaving_atom": 174}, {"atoms": "Si2–O14", "group": "OH", "length_ang": 1.602, "bond_order": 0.82, "charge": -0.9, "hydrogen_bonds_accepted": 1, "angle_from_the_leaving_atom": 88}]}, {"point": "the products' complex", "molecules": "SiH₂O₂F₃⁻ + Si₂H₈N⁺ + 5 H₂O", "free_energy_at_25_C_kJ_per_mol": {"ωB97M-V": -22.2, "PBE0-D3(BJ)": -19.1, "r²SCAN-D4": -26.8, "LC-ωPBE-D3(BJ)": -25.3, "ωB97M-V in C-PCM": -9.5}, "energy_without_thermal_terms_by_ωB97M-V_kJ_per_mol": -81.1, "centre": "Si2", "centre's_charge": 1.99, "centre's_neighbours": [{"atoms": "Si2–N5", "group": "NH₂(Si)(Si), which leaves", "length_ang": 3.821, "bond_order": 0, "charge": -0.96, "hydrogen_bonds_accepted": 0}, {"atoms": "Si2–F1", "group": "F", "length_ang": 1.737, "bond_order": 0.46, "charge": -0.61, "hydrogen_bonds_accepted": 1}, {"atoms": "Si2–F3", "group": "F", "length_ang": 1.708, "bond_order": 0.49, "charge": -0.62, "hydrogen_bonds_accepted": 1}, {"atoms": "Si2–F4", "group": "F", "length_ang": 1.638, "bond_order": 0.59, "charge": -0.6, "hydrogen_bonds_accepted": 0}, {"atoms": "Si2–O8", "group": "OH", "length_ang": 1.665, "bond_order": 0.69, "charge": -0.88, "hydrogen_bonds_accepted": 2}, {"atoms": "Si2–O14", "group": "OH", "length_ang": 1.661, "bond_order": 0.73, "charge": -0.92, "hydrogen_bonds_accepted": 0}]}], "barrier": {"at_25_C_kJ_per_mol": {"ωB97M-V": 33.4, "PBE0-D3(BJ)": 38.6, "r²SCAN-D4": 34.7, "LC-ωPBE-D3(BJ)": 36.9, "ωB97M-V in C-PCM": 36.3}, "range_over_the_methods_kJ_per_mol": 5.2, "that_range_as_percent_of_ωB97M-V's_barrier": 16, "by_ωB97M-V_it_runs": "from the separate reactants to saddle 1", "its_parts_by_ωB97M-V_kJ_per_mol": {"energy_in_a_vacuum": -8.9, "the_continuum": -13.9, "zero_point_energy": 6.9, "thermal_enthalpy": 0.6, "minus_T_times_entropy": 48.7}, "the_same_rise_by_the_structures'_B3LYP-D4_kJ_per_mol": 33.9}, "rates": [{"celsius": 25, "barrier_by_ωB97M-V_kJ_per_mol": 33.4, "log10_of_the_rate_per_second_in_pure_water": {"ωB97M-V": 6.9, "PBE0-D3(BJ)": 6.0, "r²SCAN-D4": 6.7, "LC-ωPBE-D3(BJ)": 6.3, "ωB97M-V in C-PCM": 6.4}}, {"celsius": 80, "barrier_by_ωB97M-V_kJ_per_mol": 43.0, "log10_of_the_rate_per_second_in_pure_water": {"ωB97M-V": 6.5, "PBE0-D3(BJ)": 5.7, "r²SCAN-D4": 6.3, "LC-ωPBE-D3(BJ)": 6.0, "ωB97M-V in C-PCM": 6.1}}, {"celsius": 160, "barrier_by_ωB97M-V_kJ_per_mol": 56.9, "log10_of_the_rate_per_second_in_pure_water": {"ωB97M-V": 6.1, "PBE0-D3(BJ)": 5.5, "r²SCAN-D4": 5.9, "LC-ωPBE-D3(BJ)": 5.7, "ωB97M-V in C-PCM": 5.7}}], "another_path": {"mechanism": "associative: the centre takes a new group, and the bond breaks afterwards", "points": ["the reactants' complex", {"point": "saddle 5", "what": "Between the two ends of its descents, Si2–O8 forms and H22 moves from O8 to O10.", "unstable_mode_per_cm": "106i", "that_mode_mostly_changes": ["Si2–O8"], "free_energy_at_25_C_kJ_per_mol": {"ωB97M-V": 38.7, "PBE0-D3(BJ)": 41.3, "r²SCAN-D4": 38.8, "LC-ωPBE-D3(BJ)": 40.7, "ωB97M-V in C-PCM": 42.7}, "energy_without_thermal_terms_by_ωB97M-V_kJ_per_mol": -16.6, "centre": "Si2", "centre's_charge": 2.02, "centre's_neighbours": [{"atoms": "Si2–N5", "group": "N(Si)(Si), which leaves", "length_ang": 1.692, "bond_order": 0.79, "charge": -1.35, "hydrogen_bonds_accepted": 0}, {"atoms": "Si2–F1", "group": "F", "length_ang": 1.601, "bond_order": 0.64, "charge": -0.57, "hydrogen_bonds_accepted": 0, "angle_from_the_leaving_atom": 118}, {"atoms": "Si2–F3", "group": "F", "length_ang": 1.597, "bond_order": 0.65, "charge": -0.56, "hydrogen_bonds_accepted": 0, "angle_from_the_leaving_atom": 117}, {"atoms": "Si2–F4", "group": "F", "length_ang": 1.626, "bond_order": 0.6, "charge": -0.6, "hydrogen_bonds_accepted": 0, "angle_from_the_leaving_atom": 105}, {"atoms": "Si2–O8", "group": "OH₂", "length_ang": 2.406, "bond_order": 0.17, "charge": -0.72, "hydrogen_bonds_accepted": 1, "angle_from_the_leaving_atom": 85}]}, "intermediate 2", "saddle 3", "intermediate 3", "saddle 4", "the products' complex"], "barrier_at_25_C_kJ_per_mol": {"ωB97M-V": 38.7, "PBE0-D3(BJ)": 41.3, "r²SCAN-D4": 38.8, "LC-ωPBE-D3(BJ)": 40.7, "ωB97M-V in C-PCM": 42.7}}, "net_reaction": {"about": "That bond's reaction with the neutral reagent, between separate molecules in the continuum with no explicit water, each at 1 mol/L but for water, which is pure. Against eight measured equilibria, ωB97M-V's net reactions are 28 kJ/mol (109%) too favourable for the four in which HF replaces a borate's OH, and 6 (47%) off on average for the rest.", "smiles": "F[Si](F)(F)N([SiH3])[SiH3] + O >> O[Si](F)(F)F + [SiH3]N[SiH3]", "free_energy_at_25_C_kJ_per_mol": {"ωB97M-V": -38.2, "PBE0-D3(BJ)": -36.5, "r²SCAN-D4": -42.2, "LC-ωPBE-D3(BJ)": -33.6, "CCSD(T)": -39.1, "ωB97M-V in C-PCM": -42.2}, "energy_without_thermal_terms_by_ωB97M-V_kJ_per_mol": -18.8}, "other_saddles_or_held_points": {"about": "These are the structures' own B3LYP-D4 energies, with no thermal terms, above the reactants' complex. None is on the paths above.", "list": [{"between": ["an adduct", "an adduct"], "is_a_saddle": true, "energy_kJ_per_mol": -24.6, "changing_bonds_ang": ["O–H 1.28", "O–H 1.14"]}, {"between": ["the products' complex", "an adduct"], "is_a_saddle": true, "energy_kJ_per_mol": -20.9, "changing_bonds_ang": ["Si–N 2.59"]}, {"between": ["intermediate 3", "an adduct"], "is_a_saddle": true, "energy_kJ_per_mol": -4.0, "changing_bonds_ang": ["Si–O 2.67"]}]}, "starts_in_the_search": 9072, "doubts": ["Some of these results are doubtful; see the notes after them."], "series": ["Si–N(SiH₃)₂, with NH₂ or F on the centre, in which what changes is the number of F groups on the centre", "SiF₃ bound to N, in which what changes is the group that leaves", "SiF₃ bound to SiH₃ through a bridge, in which what changes is the bridge", "SiF₃–N(SiH₃)₂ with each etchant"], "structures_ang": {"the separate cluster": ["F -1.927 -1.935 0.408", "Si -1.650 -0.385 0.175", "F -2.467 0.034 -1.125", "F -2.358 0.335 1.406", "N -0.030 0.000 -0.006", "Si 1.137 -0.373 1.275", "Si 0.601 0.782 -1.466", "H 1.771 0.876 1.752", "H 2.174 -1.291 0.753", "H 0.373 -1.018 2.368", "H 2.046 0.982 -1.212", "H 0.401 -0.089 -2.646", "H -0.073 2.082 -1.682"], "the reactants' complex": ["F 2.275 3.521 -0.578", "Si 2.055 1.977 -0.219", "F 0.663 1.990 0.549", "F 3.182 1.633 0.845", "N 2.116 1.041 -1.610", "Si 1.166 1.509 -3.031", "Si 3.076 -0.433 -1.794", "O 1.385 -0.809 0.898", "O -2.178 1.184 -0.526", "O -2.271 0.851 2.250", "O -0.703 -1.108 -0.783", "O -2.503 -2.860 0.316", "O 0.155 0.049 3.153", "O -3.629 -1.549 2.437", "H 0.612 0.274 -3.630", "H 2.018 2.202 -4.024", "H 0.082 2.408 -2.573", "H 2.216 -1.636 -1.753", "H 3.706 -0.358 -3.135", "H 4.111 -0.488 -0.743", "H 0.978 -0.502 1.751", "H 1.838 -1.637 1.116", "H -1.621 1.940 -0.763", "H -1.617 0.391 -0.707", "H -2.239 1.030 1.281", "H -2.808 0.026 2.331", "H 0.098 -1.025 -0.197", "H -0.368 -1.373 -1.653", "H -2.015 -3.653 0.584", "H -1.825 -2.265 -0.091", "H 0.594 0.818 3.545", "H -0.725 0.385 2.831", "H -4.577 -1.481 2.248", "H -3.249 -2.054 1.673"], "saddle 1": ["F 1.753 -3.515 1.794", "Si 1.163 -2.161 1.136", "F 0.985 -1.240 2.424", "F -0.247 -2.707 0.623", "N 2.311 -1.689 -0.005", "Si 3.248 -2.918 -0.865", "Si 2.736 -0.017 -0.373", "O -2.560 -0.385 1.489", "O -0.103 -0.106 0.312", "O -3.623 -0.445 -1.153", "O -2.522 2.248 2.289", "O -0.201 2.563 0.913", "O -0.517 2.887 -1.808", "O -1.101 0.264 -2.211", "H 3.552 -2.382 -2.212", "H 2.430 -4.146 -0.981", "H 4.515 -3.224 -0.162", "H 2.000 0.516 -1.539", "H 2.554 0.845 0.812", "H 4.179 -0.055 -0.722", "H -2.620 -1.122 2.115", "H -1.636 -0.404 1.132", "H -0.015 0.840 0.580", "H -0.409 -0.078 -0.626", "H -2.784 -0.217 -1.606", "H -3.371 -0.481 -0.207", "H -3.283 2.698 1.891", "H -2.641 1.292 2.066", "H 0.457 3.047 1.434", "H -1.038 2.561 1.449", "H -1.238 3.511 -1.979", "H -0.416 2.871 -0.826", "H -0.648 -0.087 -2.992", "H -0.910 1.237 -2.192"], "intermediate 1": ["F -2.463 -2.823 0.861", "Si -1.658 -1.553 0.211", "F -1.107 -2.557 -1.046", "F -2.078 -0.607 1.555", "N -2.457 -0.480 -0.900", "Si -3.407 0.850 -0.276", "Si -2.355 -0.804 -2.618", "O 0.057 2.543 1.558", "O 0.811 0.125 2.444", "O -0.020 -1.368 0.682", "O 1.973 -2.007 -0.780", "O 0.670 1.834 -1.005", "O 3.547 0.325 2.077", "O 3.050 0.475 -0.622", "H -4.483 0.398 0.640", "H -4.059 1.516 -1.430", "H -2.589 1.874 0.417", "H -2.983 -2.089 -3.008", "H -3.091 0.277 -3.320", "H -0.957 -0.775 -3.114", "H 0.230 2.343 0.602", "H -0.905 2.654 1.618", "H 0.507 1.042 2.193", "H 1.795 0.156 2.375", "H 0.749 -1.673 0.071", "H 0.333 -0.704 1.475", "H 2.440 -1.134 -0.844", "H 1.705 -2.227 -1.686", "H 1.522 1.347 -0.903", "H 0.028 1.161 -1.278", "H 4.091 -0.436 2.340", "H 3.948 1.089 2.523", "H 3.828 0.742 -1.135", "H 3.328 0.486 0.326"], "saddle 2": ["F -3.122 -1.769 1.516", "Si -1.977 -0.989 0.642", "F -1.469 -2.472 -0.013", "F -2.376 0.468 1.423", "N -2.380 -0.347 -0.923", "Si -2.948 1.301 -1.055", "Si -2.252 -1.380 -2.328", "O 0.646 1.221 2.441", "O 1.587 -2.111 0.805", "O -0.426 -0.873 1.359", "O 1.928 -1.444 -1.771", "O 0.799 2.794 0.278", "O 3.024 -0.019 1.791", "O 2.664 1.016 -0.747", "H -4.213 1.543 -0.319", "H -3.209 1.575 -2.490", "H -1.939 2.291 -0.604", "H -3.084 -2.603 -2.223", "H -2.738 -0.611 -3.500", "H -0.853 -1.780 -2.624", "H 0.642 1.903 1.713", "H 0.276 1.646 3.230", "H 2.252 -1.506 1.219", "H 1.711 -1.974 -0.178", "H -0.120 -0.033 1.835", "H 0.470 -1.500 1.087", "H 2.164 -0.513 -1.545", "H 1.062 -1.394 -2.207", "H 1.434 2.212 -0.205", "H -0.036 2.727 -0.214", "H 3.794 0.048 2.375", "H 2.288 0.462 2.237", "H 3.448 1.428 -1.142", "H 2.954 0.682 0.136"], "intermediate 2": ["F -0.500 1.842 -0.508", "Si 0.776 1.079 0.225", "F 0.693 -0.117 -1.045", "F 0.741 2.276 1.436", "N 2.395 1.509 -0.256", "Si 3.119 0.740 -1.647", "Si 3.259 2.705 0.680", "O 0.381 -2.788 0.844", "O -1.499 -1.087 -2.334", "O -3.049 0.817 -1.069", "O -2.177 -2.728 -0.213", "O 0.427 -0.077 1.373", "O -3.374 -0.786 0.917", "O -1.845 0.019 2.813", "H 2.356 0.968 -2.898", "H 3.327 -0.719 -1.468", "H 4.461 1.346 -1.845", "H 4.635 2.800 0.129", "H 2.664 4.062 0.593", "H 3.391 2.329 2.110", "H 1.031 -3.118 0.203", "H 0.552 -3.291 1.657", "H -1.360 -1.282 -3.273", "H -0.644 -0.743 -1.994", "H -2.627 0.168 -1.682", "H -2.300 1.385 -0.811", "H -1.293 -2.840 0.209", "H -1.973 -2.280 -1.068", "H -2.037 0.925 3.098", "H 0.429 -1.017 1.082", "H -2.899 -1.624 0.526", "H -2.795 -0.444 1.697", "H -0.963 0.061 2.355", "H -3.301 -0.089 0.164"], "saddle 3": ["F -0.573 -2.716 -1.549", "Si -0.319 -1.180 -1.053", "F 0.084 -1.801 0.505", "F -0.819 -0.620 -2.569", "N -1.688 -0.279 -0.254", "Si -2.761 0.693 -1.330", "Si -2.543 -1.225 1.026", "O -0.600 1.535 1.128", "O 1.519 0.740 2.513", "O 2.312 -3.247 1.253", "O 0.293 3.439 -0.484", "O 3.029 -0.677 0.717", "O 1.404 1.965 -2.476", "O 1.148 -0.455 -1.240", "H -1.963 1.689 -2.067", "H -3.548 -0.187 -2.217", "H -3.681 1.409 -0.416", "H -3.930 -0.708 1.060", "H -1.891 -0.991 2.328", "H -2.569 -2.656 0.667", "H -1.108 0.599 0.421", "H 0.189 1.207 1.655", "H 2.118 0.233 1.912", "H 1.291 0.122 3.225", "H -0.262 2.268 0.531", "H 2.286 -3.508 2.186", "H -0.442 3.962 -0.839", "H 0.672 2.956 -1.264", "H 2.982 -1.634 0.963", "H 3.956 -0.486 0.510", "H 1.313 1.057 -2.095", "H 0.868 1.954 -3.284", "H 1.821 -0.540 -0.519", "H 1.412 -2.918 1.056"], "intermediate 3": ["F -1.894 -0.620 -2.206", "Si -0.341 -0.204 -1.757", "F -0.057 -1.735 -1.240", "F 0.057 0.127 -3.306", "N 1.566 0.162 -1.328", "Si 2.695 -1.203 -1.720", "Si 2.155 1.748 -1.973", "O 0.429 -2.198 1.645", "O -0.250 1.556 1.969", "O -1.618 -0.771 2.730", "O 1.971 0.089 1.524", "O -3.886 -0.653 1.202", "O -0.775 0.981 -0.721", "O -3.345 1.501 -0.362", "H 4.054 -0.620 -1.798", "H 2.304 -1.761 -3.028", "H 2.627 -2.198 -0.637", "H 2.760 1.476 -3.293", "H 1.031 2.693 -2.083", "H 3.177 2.241 -1.025", "H 0.212 -2.325 0.707", "H 1.091 -1.467 1.638", "H -0.407 1.455 1.005", "H -0.784 0.829 2.360", "H -1.746 -1.039 3.653", "H -0.906 -1.365 2.372", "H 1.274 0.722 1.836", "H 2.804 0.359 1.939", "H -3.933 -1.454 0.657", "H -3.073 -0.764 1.755", "H -1.755 1.180 -0.640", "H 1.619 0.228 -0.286", "H -3.603 0.739 0.220", "H -3.453 2.291 0.189"], "saddle 4": ["F -0.868 -3.040 1.168", "Si 0.151 -1.984 0.508", "F 0.326 -2.147 -1.089", "F 1.515 -2.789 0.903", "N -1.893 -1.031 -0.191", "Si -3.009 -0.870 1.183", "Si -2.529 -1.884 -1.618", "O -0.641 1.709 1.279", "O 2.940 0.597 1.493", "O 1.670 2.986 2.069", "O 1.145 0.364 -2.521", "O 3.437 1.029 -1.177", "O -1.010 1.553 -1.401", "O 0.487 -0.595 1.231", "H -2.259 -0.724 2.446", "H -3.886 0.306 0.977", "H -3.829 -2.103 1.215", "H -3.973 -1.575 -1.775", "H -1.796 -1.422 -2.813", "H -2.374 -3.340 -1.417", "H 4.190 0.493 -1.469", "H -0.782 1.876 0.318", "H 3.569 0.159 2.086", "H 2.130 0.035 1.484", "H 2.238 2.198 1.900", "H 0.133 2.265 1.541", "H 1.977 0.579 -2.027", "H -0.037 0.281 1.233", "H -1.601 -0.094 -0.525", "H 3.343 0.838 -0.213", "H 1.989 3.664 1.455", "H -1.513 2.046 -2.065", "H -0.212 1.186 -1.864", "H 0.971 -0.569 -2.321"], "the products' complex": ["F 0.413 -1.991 -0.779", "Si 1.673 -1.404 0.262", "F 2.952 -0.852 1.251", "F 2.759 -1.799 -0.897", "N -1.789 0.185 -0.047", "Si -2.271 1.074 1.468", "Si -2.549 -1.432 -0.412", "O 0.973 0.105 0.166", "O 1.687 2.177 1.718", "O -1.915 1.797 -2.289", "O 2.668 0.465 3.635", "O 0.392 -1.422 -3.461", "O 0.723 1.173 -2.482", "O 1.268 -2.514 1.429", "H -3.728 1.286 1.384", "H -1.899 0.197 2.595", "H -1.515 2.339 1.459", "H -2.197 -1.787 -1.795", "H -4.002 -1.203 -0.266", "H -2.058 -2.381 0.601", "H -0.506 -1.556 -3.798", "H 2.871 -0.133 2.887", "H 2.406 2.713 1.350", "H -0.735 0.090 -0.017", "H -2.037 2.738 -2.088", "H -0.938 1.682 -2.433", "H 1.321 0.848 0.731", "H 0.509 -3.070 1.201", "H -1.944 0.828 -0.880", "H 0.358 -1.732 -2.532", "H 2.082 1.716 2.496", "H 0.635 0.314 -2.956", "H 0.870 0.896 -1.553", "H 3.523 0.651 4.052"], "saddle 5": ["F 1.894 2.242 0.924", "Si 2.629 0.858 0.597", "F 2.654 -0.210 1.784", "F 4.156 1.400 0.740", "N 2.514 0.262 -0.982", "Si 2.630 1.367 -2.347", "Si 2.224 -1.430 -1.370", "O 0.304 0.262 0.765", "O -2.884 2.261 -0.091", "O -1.440 1.730 2.244", "O -1.279 0.438 -1.428", "O -2.288 -0.723 3.246", "O -0.812 -2.160 1.399", "O -1.890 -2.239 -1.093", "H 3.259 2.625 -1.886", "H 1.282 1.657 -2.895", "H 3.446 0.725 -3.404", "H 1.834 -2.154 -0.145", "H 1.151 -1.509 -2.389", "H 3.455 -2.032 -1.937", "H 0.049 -0.649 1.046", "H -0.233 0.859 1.351", "H -3.800 1.944 -0.095", "H -2.391 1.626 -0.663", "H -2.026 1.955 1.485", "H -1.839 0.922 2.644", "H -0.599 0.423 -0.704", "H -0.810 0.723 -2.227", "H -1.822 -1.313 2.608", "H -3.228 -0.937 3.148", "H -0.320 -2.970 1.604", "H -1.233 -2.305 0.512", "H -1.738 -1.291 -1.324", "H -2.852 -2.355 -1.117"]}, "notes_on_the_results": {"doubts": ["For saddle 1: the surface is so flat that the vibrations don't confirm it as a saddle."]}, "run_times": ["search by a learned potential (OrbMol-v2) plus a model of solvation (34 atoms): 764 s on 32 vCPUs (AMD EPYC).", "convergence of saddles, with the descents to their ends, by B3LYP-D4 in C-PCM water, in PySCF, 8 runs (34 atoms): 809 to 1,511 s each on 16 vCPUs (AMD EPYC, Intel Xeon).", "relaxation of the lowest candidates by B3LYP-D4 in C-PCM water, in PySCF, 7 runs (34 atoms): 61 to 1,088 s each on 16 vCPUs (AMD EPYC, Intel Xeon).", "vibrations by B3LYP-D4 in C-PCM water, in PySCF, 11 runs (34 atoms): 1,053 to 2,258 s each on 32 vCPUs (AMD EPYC, Intel Xeon).", "def2-TZVPD single points in PySCF, in four functionals in SMD water, and in ωB97M-V also in C-PCM and a vacuum, 14 runs (34 atoms): 682 to 2,018 s each on 8 vCPUs (AMD EPYC, Intel Xeon).", "search by a learned potential (OrbMol-v2) plus a model of solvation, 2 runs (13 to 21 atoms): 105 to 900 s each on 16 vCPUs (AMD EPYC).", "relaxation of the lowest candidates by B3LYP-D4 in C-PCM water, in PySCF, 5 runs (3 to 21 atoms): 16 to 242 s each on 4 vCPUs (AMD EPYC).", "vibrations by B3LYP-D4 in C-PCM water, in PySCF, 2 runs (13 to 21 atoms): 154 to 243 s each on 16 vCPUs (AMD EPYC, Intel Xeon).", "search by a learned potential (OrbMol-v2) plus a model of solvation, 3 runs (3 to 10 atoms): 10 to 133 s each on 4 vCPUs (AMD EPYC).", "vibrations by B3LYP-D4 in C-PCM water, in PySCF, 3 runs (3 to 10 atoms): 7 to 86 s each on 4 vCPUs (AMD EPYC).", "def2-TZVPD single points in PySCF, in four functionals in SMD water, and in ωB97M-V also in C-PCM and a vacuum, 5 runs (3 to 21 atoms): 18 to 243 s each on 4 vCPUs (AMD EPYC)."]}